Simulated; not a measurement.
{"formula": "LaZn", "space_group": "Pm-3m", "property": "Raman spectrum", "method": {"name": "harmonic modes at Γ, from force constants by perturbation theory in r²SCAN", "program": "The DFT code, with our own scripts for the modes and their symmetries", "known_error": "In our tests on 8 metals, half of 23 measured Raman lines were met within 2.1%, but three were 13 to 15% off."}, "notes": ["The k-points can move a metal's low modes far: in our tests a denser mesh raised one by half in one metal, and made a large imaginary one real in another."], "caution": "Some of these results are doubtful; see the notes after them.", "values": {"lines_allowed_by_symmetry": 0, "strongest_line_cm-1": null, "strongest_line_percent_of_area": null, "strongest_line_efficiency_1e-9_per_cm_per_sr": 0, "total_efficiency_1e-9_per_cm_per_sr": 0, "lines": [], "optical_modes_by_where_symmetry_allows_them": {"infrared": "T1u"}}, "structure": {"cell": {"a": 3.753}, "sites": [["La", "1a", 0, 0, 0], ["Zn", "1b", 0.5, 0.5, 0.5]], "relaxed_in": "r²SCAN", "starting_structure": "a measured one from the Crystallography Open Database"}, "ground_state": {"method": "r²SCAN", "program": "dft", "energy_above_hull_meV_per_atom": 0, "magnetic_order": "none"}, "notes_on_the_results": {"notes": ["There is no first-order Raman line. Weaker scattering by pairs of phonons isn't calculated.", "Its harmonic spectrum, by frozen waves, has a mode of 15i cm⁻¹ at M, so the crystal may distort at 0 K, and all of this is for the undistorted structure."]}, "run_times": {"this_property": ["r²SCAN DFPT Γ-point phonons with their ground state (2 atoms, 4,000 k-points): 24 s on 16 vCPUs (AMD EPYC)."]}}